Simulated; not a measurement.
{"molecule": "IrF2", "what": "How iridium difluoride ionises, takes up an electron and breaks into ions, in the gas", "formula": "F2Ir", "about": "Each species is calculated as one molecule in vacuum, in its lowest form found. Molecules are chosen to fill series, and some have never been made.", "series": ["The ions of MF2, in the gas", "The ions of IrFX, in the gas", "The ions of IrX2, in the gas", "The ions of IrOₙF2, in the gas", "The ions of IrHₙF2, in the gas", "The ions of IrH₂₋ₙFₙ, in the gas", "The ions of IrMe₂₋ₙFₙ, in the gas", "The ions of IrFₙ, in the gas", "The ions of IrF2Clₙ, in the gas", "The ions of IrF₂₋ₙClₙ, in the gas", "The ions of IrF₂₋ₙ(NH2)ₙ, in the gas", "The ions of IrF₂₋ₙ(OH)ₙ, in the gas", "Ions by the loss of F from MF2, in the gas", "Ions by the loss of F from IrFX, in the gas", "Ions by the loss of X from IrFX, in the gas", "Ions by the loss of X from IrX2, in the gas", "Ions by the loss of F from IrOₙF2, in the gas", "Ions by the loss of F from IrHₙF2, in the gas", "Ions by the loss of F from IrFₙ, in the gas", "Ions by the loss of F from IrF2Clₙ, in the gas"], "method": {"program": "PySCF 2.15.1, with density fitting. Our own code converges most of its orbitals, by direct minimisation, moves the atoms, and does some of its sums in a faster order.", "structures": "Relaxed in ωB97X-D3(BJ) and def2-TZVP (def2-SVP on C and H past 12 atoms), with core potentials beyond Kr, and with diffuse s and p functions for an anion. Differences of its forces gave the harmonic vibrations. Hirshfeld's charges and spins rest on spherical, spin-restricted Hartree–Fock atoms in their ground configurations, with fractional fillings.", "search": "A neutral's shapes, conformers and spins were searched with the learned potential OrbMol-v2, and then with DFT. Each ion was relaxed in its likely spins, first in def2-SVP, from the neutral's structure, from forms that the potential proposed and, with up to 8 atoms, from stretched and bent ones. It's the lowest form that any start reached, even if its bonds changed. Other isomers weren't searched for, and may lie lower.", "energies": "Differences of single points on those structures, with all electrons and scalar relativity (X2C), in x2c-TZVPPall with diffuse s, p and d functions (on H, x2c-TZVPall with a diffuse s). Each electronic state is the lowest found in ωB97X-D3(BJ), and the other methods start from it. Open shells are unrestricted, and so is a singlet where that was found to lower it. The main method is ωB97M-V, whose VV10 term is added after convergence, and B2GP-PLYP is a double hybrid. Each species has the spin that is lowest in ωB97M-V, unless all three other functionals put another lower. PBE0, and r²SCAN more so, tend to spread a hole or an extra electron too widely, which makes such ions too stable. An anion counts only if it holds its electron, in ωB97M-V and at its own structure, since the energy of one that doesn't depends on the basis.", "CCSD(T)": "On BHandHLYP's determinant of the same state, in x2c-QZVPPall with diffuse s to f functions (on H, x2c-TZVPPall with diffuse s and p). The empty orbitals are cut to the natural ones with fillings over about 10⁻⁴, and MP2 adds the rest. The valence is correlated, with the outer core of groups 1 to 12 and the filled d shell of groups 13 and 14. It isn't extrapolated to a complete basis.", "shared_terms": "Every method's value includes the same spin–orbit shift, from two-component X2C with Boettger's screening, in a split-valence basis, with 30% exact and 70% non-collinear Slater exchange, whose spin part is scaled where a transition metal's spin would otherwise change. In tests that scaling itself lowered a state by up to 0.14 eV (2% of an ionisation energy), and which states had it isn't recorded. The shift can also miss much of a degenerate level's lowering, which matters most in small radicals of heavy metals. Adiabatic values and thresholds are for 0 K, with the same unscaled zero-point energies. Vertical ones have none. An affinity is positive where the anion lies below the neutral.", "neutrals_whose_search_was_refined_in_PBE0-D3(BJ)_in_dft": ["IrF2", "IrF"]}, "checks_against_measurements": ["On 24 measured vertical ionisation energies of transition metals' compounds (d⁰ and d¹⁰ halides and oxides, metallocenes and two carbonyls), ωB97M-V is off by a mean of 0.22 eV (2.3%), which passes the limit of 5% that was set beforehand, as do its trends. It had no case like this one, so this counts as unchecked.", "On 23 measured adiabatic ionisation energies of transition metals' compounds (small oxides, carbonyls, Cp compounds and three monofluorides), ωB97M-V is off by a mean of 0.22 eV (2.9%), which passes the limit of 5% that was set beforehand, as do its trends. It had no case like this one, so this counts as unchecked.", "On 36 measured adiabatic electron affinities of transition metals' compounds (mostly oxides and carbonyls, with only two halides), ωB97M-V is off by a mean of 0.20 eV (9.8%), which passes the limit of 12% that was set beforehand, as do its trends. It had no case like this one, so this counts as unchecked.", "On 14 measured vertical detachment energies (two thirds of them of metal halides' closed-shell anions), ωB97M-V is off by a mean of 0.13 eV (2.7%), but that is too few to judge. It gave no value for 1 more. Its mean signed error is -2.0%, and its largest is 0.22 eV. Its differences between related molecules are 17% off, and 5 of the 5 that are clearly not zero have the right sign. The other methods' mean errors are PBE0-D3(BJ) 11.1% on 14, r²SCAN-D4 15.0% on 14, B2GP-PLYP-D3(BJ) 5.4% on 14, CCSD(T) 1.2% on 14.", "On 16 measured thresholds of dissociative ionisation (of halomethanes, three hydrides and three carbonyls), ωB97M-V is off by a mean of 0.25 eV (2.1%), which passes the limit of 3% that was set beforehand, as do its trends. It had no case like this one, so this counts as unchecked.", "Vertical affinities and the other thresholds have no check of their own."], "check_of_the_search": "120 of these molecules, of up to 25 atoms, were drawn at random and calculated again from other starts, with twice the search. Of 63 main-group ones, 59 kept their ionisation energies and adiabatic affinity within 0.05 eV (about 0.5% of an ionisation energy), and in 1 a value changed by over 0.2 eV or only one search found the ion. Of 57 with a transition metal, 54 kept their ionisation energies and adiabatic affinity within 0.05 eV (about 0.5% of an ionisation energy), and in none a value changed by over 0.2 eV or only one search found the ion.", "check_in_a_second_code": "Psi4 1.11 repeated ωB97M-V's single points for 56 small molecules drawn at random, from its own first guess and with no search for the electronic state. Of 99 adiabatic ionisation energies and affinities, 88 agree within 0.02 eV (about 0.2% of an ionisation energy, or 1% of an affinity), and 9 differ by over 0.1 eV. In 8 of those Psi4's total energies are the higher, as they would be if it stopped in a higher state. The median difference is 0.3 meV. ", "doubts": ["Some of these results are doubtful; see the notes after them."], "ionisation": {"vertical_ionisation_energy": {"eV": {"ωB97M-V": 10.76, "PBE0-D3(BJ)": 10.53, "r²SCAN-D4": 10.16, "B2GP-PLYP-D3(BJ)": 10.62, "CCSD(T)": 10.57}, "agreement": "They agree on its sign, and span 0.60 eV (6% of ωB97M-V's).", "of_which_eV": {"spin–orbit": 0.05}}, "adiabatic_ionisation_energy": {"eV": {"ωB97M-V": 10.7, "PBE0-D3(BJ)": 10.46, "r²SCAN-D4": 10.11, "B2GP-PLYP-D3(BJ)": 10.56, "CCSD(T)": 10.53}, "agreement": "They agree on its sign, and span 0.59 eV (6% of ωB97M-V's).", "of_which_eV": {"zero-point": 0.01, "spin–orbit": 0.05}}, "the_ion's_relaxation_from_the_neutral's_structure_in_ωB97M-V_eV": -0.07, "the_orbital_that_is_emptied_in_ωB97M-V": {"percent_on": {"Ir 5d": 100}, "rms_radius_Å": 1.0, "without_that_electron_it_is_a": "quintet"}}, "attachment": {"vertical_electron_affinity": {"eV": {"ωB97M-V": 2.42, "PBE0-D3(BJ)": 2.5, "r²SCAN-D4": 2.75, "B2GP-PLYP-D3(BJ)": 2.66, "CCSD(T)": 2.71}, "agreement": "They agree on its sign, and span 0.33 eV (14% of ωB97M-V's).", "of_which_eV": {"spin–orbit": -0.32}}, "adiabatic_electron_affinity": {"eV": {"ωB97M-V": 2.5, "PBE0-D3(BJ)": 2.55, "r²SCAN-D4": 2.8, "B2GP-PLYP-D3(BJ)": 2.72, "CCSD(T)": 2.78}, "agreement": "They agree on its sign, and span 0.30 eV (12% of ωB97M-V's).", "of_which_eV": {"zero-point": 0.01, "spin–orbit": -0.29}}, "anion's_vertical_detachment_energy": {"eV": {"ωB97M-V": 2.57, "PBE0-D3(BJ)": 2.65, "r²SCAN-D4": 2.57, "B2GP-PLYP-D3(BJ)": 2.81, "CCSD(T)": 2.85}, "agreement": "They agree on its sign, and span 0.28 eV (11% of ωB97M-V's).", "of_which_eV": {"spin–orbit": -0.3}}, "the_ion's_relaxation_from_the_neutral's_structure_in_ωB97M-V_eV": -0.04, "the_extra_electron's_orbital_in_the_relaxed_anion_in_ωB97M-V": {"percent_on": {"Ir 6s": 57, "Ir 5d": 40}, "rms_radius_Å": 1.6, "without_that_electron_it_is_a": "quartet"}}, "breaking": {"a_threshold_is": "The least energy that an electron has to bring, for two parts at rest in their lowest forms. An ion can appear later than that, since no barrier or rate of breaking is calculated, and attachment happens only at the molecule's resonances, which aren't calculated either. A negative threshold means that the step gives out energy. To break a bond into neutrals or an ion pair, an electron usually has to excite the molecule first, which can take several eV more than the energy given. Only the breaks that are listed were calculated, and another, such as one within a ligand or the loss of H2 or HX, may need less.", "breaks": [{"parts": [{"species": "IrF", "name": "iridium monofluoride", "spins": {"IrF": "triplet", "IrF⁺": "quartet", "IrF⁻": "quartet"}, "in_ωB97M-V_eV": {"adiabatic ionisation energy": 9.34, "adiabatic electron affinity": 1.61}}, {"species": "F", "name": "fluorine atom", "spins": {"F": "doublet", "F⁺": "triplet", "F⁻": "singlet"}, "in_ωB97M-V_eV": {"adiabatic ionisation energy": 17.43, "adiabatic electron affinity": 3.34}}], "thresholds": [{"bond dissociation energy at 0 K": "IrF2 → IrF + F", "eV": {"ωB97M-V": 4.92, "PBE0-D3(BJ)": 4.87, "r²SCAN-D4": 4.77, "B2GP-PLYP-D3(BJ)": 4.82, "CCSD(T)": 4.87}, "agreement": "They agree on its sign, and span 0.15 eV (3% of ωB97M-V's).", "of_which_eV": {"zero-point": -0.07, "spin–orbit": -0.29}}, {"dissociative ionisation": "e⁻ + IrF2 → IrF⁺ + F + 2 e⁻", "eV": {"ωB97M-V": 14.26, "PBE0-D3(BJ)": 14.21, "r²SCAN-D4": 14.26, "B2GP-PLYP-D3(BJ)": 14.25, "CCSD(T)": 14.25}, "agreement": "They agree on its sign, and span 0.05 eV (0% of ωB97M-V's).", "of_which_eV": {"zero-point": -0.06, "spin–orbit": -0.17}, "dissociation_energy_of_IrF2⁺_into_these_in_ωB97M-V_eV": 3.56}, {"dissociative ionisation": "e⁻ + IrF2 → IrF + F⁺ + 2 e⁻", "eV": {"ωB97M-V": 22.35, "PBE0-D3(BJ)": 22.3, "r²SCAN-D4": 22.29, "B2GP-PLYP-D3(BJ)": 22.19, "CCSD(T)": 22.2}, "agreement": "They agree on its sign, and span 0.16 eV (1% of ωB97M-V's).", "of_which_eV": {"zero-point": -0.07, "spin–orbit": -0.29}, "dissociation_energy_of_IrF2⁺_into_these_in_ωB97M-V_eV": 11.64}, {"dissociative attachment": "e⁻ + IrF2 → IrF⁻ + F", "eV": {"ωB97M-V": 3.31, "PBE0-D3(BJ)": 3.14, "r²SCAN-D4": 2.99, "B2GP-PLYP-D3(BJ)": 3.07, "CCSD(T)": 2.97}, "agreement": "They agree on its sign, and span 0.34 eV (10% of ωB97M-V's).", "of_which_eV": {"zero-point": -0.08, "spin–orbit": 0.11}, "dissociation_energy_of_IrF2⁻_into_these_in_ωB97M-V_eV": 5.81}, {"dissociative attachment": "e⁻ + IrF2 → IrF + F⁻", "eV": {"ωB97M-V": 1.58, "PBE0-D3(BJ)": 1.65, "r²SCAN-D4": 1.48, "B2GP-PLYP-D3(BJ)": 1.47, "CCSD(T)": 1.53}, "agreement": "They agree on its sign, and span 0.18 eV (11% of ωB97M-V's).", "of_which_eV": {"zero-point": -0.07, "spin–orbit": -0.29}, "dissociation_energy_of_IrF2⁻_into_these_in_ωB97M-V_eV": 4.08}, {"ion pair": "e⁻ + IrF2 → IrF⁺ + F⁻ + e⁻", "eV": {"ωB97M-V": 10.92, "PBE0-D3(BJ)": 10.99, "r²SCAN-D4": 10.98, "B2GP-PLYP-D3(BJ)": 10.9, "CCSD(T)": 10.91}, "agreement": "They agree on its sign, and span 0.09 eV (1% of ωB97M-V's).", "of_which_eV": {"zero-point": -0.06, "spin–orbit": -0.17}}]}], "notes": ["In ωB97M-V the lowest dissociative ionisation here is e⁻ + IrF2 → IrF⁺ + F + 2 e⁻, at 14.26 eV. It's the lowest in the other methods too.", "In ωB97M-V the lowest dissociative attachment here is e⁻ + IrF2 → IrF + F⁻, at 1.58 eV. It's the lowest in the other methods too."]}, "structures": [{"species": "IrF2", "spin": "quartet", "⟨S²⟩_in_ωB97M-V": 3.76, "spins_relaxed": ["doublet", "quartet"], "electronic_energies_of_other_low_spins_over_this_one_eV": {"doublet": {"ωB97M-V": 0.39, "PBE0-D3(BJ)": 0.34, "r²SCAN-D4": 0.11, "B2GP-PLYP-D3(BJ)": 0.36, "note": "This is a mixture of spins (⟨S²⟩ is 1.76 in ωB97M-V), so the pure doublet's gap may differ much."}}, "in_ωB97X-D3(BJ)": {"parts": [{"part": "Ir", "count": 1, "Hirshfeld_charge_e": 0.45, "Hirshfeld_spin": 2.55}, {"part": "F", "count": 2, "distances_Å": {"Ir–F": 1.85}, "Hirshfeld_charge_e": -0.23, "Hirshfeld_spin": 0.22}], "angles_degrees": {"F–Ir–F": [180]}, "zero_point_energy_eV": 0.107, "harmonic_wavenumbers_cm⁻¹": "172 174 683 691", "atoms_Å": "Ir 0.000 0.000 0.000; F -0.990 -1.495 -0.453; F 0.991 1.494 0.453"}}, {"species": "IrF2⁺", "spin": "quintet", "⟨S²⟩_in_ωB97M-V": 6.01, "spins_relaxed": ["singlet", "triplet", "quintet"], "electronic_energies_of_other_low_spins_over_this_one_eV": {"triplet": {"ωB97M-V": 0.26, "PBE0-D3(BJ)": 0.38, "r²SCAN-D4": 0.41, "B2GP-PLYP-D3(BJ)": 0.39, "note": "This is a mixture of spins (⟨S²⟩ is 2.40 in ωB97M-V), so the pure triplet's gap may differ much."}, "singlet": {"ωB97M-V": 0.49, "PBE0-D3(BJ)": 0.58, "r²SCAN-D4": 0.66, "B2GP-PLYP-D3(BJ)": 0.62, "note": "This is a mixture of spins (⟨S²⟩ is 1.52 in ωB97M-V), so the pure singlet's gap may differ much."}}, "starts_relaxed": {"by the learned potential": 52, "by DFT": 18}, "in_ωB97X-D3(BJ)": {"parts": [{"part": "Ir", "count": 1, "Hirshfeld_charge_e": 1.15, "Hirshfeld_spin": 3.3}, {"part": "F", "count": 2, "distances_Å": {"Ir–F": 1.81}, "Hirshfeld_charge_e": -0.08, "Hirshfeld_spin": 0.35}], "angles_degrees": {"F–Ir–F": [180]}, "zero_point_energy_eV": 0.113, "harmonic_wavenumbers_cm⁻¹": "131 134 764 794", "atoms_Å": "Ir 0.000 0.000 0.000; F -1.003 -1.446 -0.423; F 1.003 1.446 0.423"}}, {"species": "IrF2⁻", "spin": "triplet", "⟨S²⟩_in_ωB97M-V": 2.01, "spins_relaxed": ["singlet", "triplet"], "electronic_energies_of_other_low_spins_over_this_one_eV": {"singlet": {"ωB97M-V": 0.41, "PBE0-D3(BJ)": 0.4, "r²SCAN-D4": 0.38, "B2GP-PLYP-D3(BJ)": 0.45, "note": "This is a mixture of spins (⟨S²⟩ is 1.00 in ωB97M-V), so the pure singlet's gap may differ much. It's probably about twice as large."}}, "starts_relaxed": {"by the learned potential": 36, "by DFT": 12}, "in_ωB97X-D3(BJ)": {"parts": [{"part": "Ir", "count": 1, "Hirshfeld_charge_e": -0.32, "Hirshfeld_spin": 1.72}, {"part": "F", "count": 2, "distances_Å": {"Ir–F": 1.901}, "Hirshfeld_charge_e": -0.34, "Hirshfeld_spin": 0.14}], "angles_degrees": {"F–Ir–F": [180]}, "zero_point_energy_eV": 0.094, "harmonic_wavenumbers_cm⁻¹": "176 177 579 590", "atoms_Å": "Ir 0.000 0.000 0.000; F -1.038 -1.533 -0.435; F 1.037 1.533 0.434"}}], "notes_on_the_results": {"doubts": ["The spin–orbit shift, which is only rough for a transition metal's ions, is 0.32 eV for the vertical electron affinity (and over 0.3 eV for the anion's vertical detachment energy).", "In r²SCAN-D4 the adiabatic affinity is above the vertical detachment energy, by up to 0.21 eV in electronic energy, which a method's own lowest structures and states couldn't give. These are single points on ωB97X-D3(BJ)'s, so at least one of the two values is poor there."]}, "run_times": ["ωB97X-D3(BJ) relaxations of a neutral species, with its vibrations, and its single points in four functionals and with spin–orbit coupling, and its ions at that structure, its Hartree–Fock orbitals and its dipole in small fields, in PySCF, 3 runs (1 to 3 atoms): 14 to 474 s each on 4 vCPUs (AMD EPYC).", "CCSD(T) in a quadruple-zeta basis, in PySCF, 9 runs (2 to 3 atoms): 141 to 401 s each on 8 vCPUs (AMD EPYC, Intel Xeon).", "search over the ions' shapes, conformers and spins, with the learned potential OrbMol-v2 (3 atoms): 19 s on 4 vCPUs (AMD EPYC).", "ωB97X-D3(BJ) relaxations of a cation, with its vibrations, and its single points in four functionals and with spin–orbit coupling, in PySCF, 3 runs (1 to 3 atoms): 10 to 478 s each on 4 vCPUs (AMD EPYC).", "ωB97X-D3(BJ) relaxations of an anion, with its vibrations, and its single points in four functionals and with spin–orbit coupling, in PySCF, 3 runs (1 to 3 atoms): 13 to 519 s each on 4 vCPUs (AMD EPYC).", "CCSD(T) in a quadruple-zeta basis, in PySCF, 3 runs (1 atoms): 7 to 8 s each on 4 vCPUs (AMD EPYC)."]}